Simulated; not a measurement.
{"formula": "Ti7NbN8", "space_group": "Fm-3m", "property": "core-level shift in X-ray photoemission", "of": {"line": "Ti 2p", "reference": "titanium, in space group 194"}, "method": {"name": "r²SCAN without spin–orbit coupling, with a core electron lifted to the Fermi level on one atom in a supercell of 64 atoms, and the valence electrons relaxed (ΔSCF). Our own script subtracts the reference crystal's result", "program": "VASP 6.6.1", "known_error": "In our tests on 43 lines of metals it missed the measured shifts by 0.3 eV on average, and Pd's and Pt's in intermetallics were about 0.6 too high."}, "notes": ["The sites of Ti are numbered as the structure lists them, and a value without a site is the mean over its atoms.", "A positive shift is a higher binding energy than the reference's. The initial-state part is from the level's depth in the ground state, and the screening part is positive where the hole is screened less well than in the reference. Satellites, vibrations and surfaces are left out.", "The level's depth is from the crystal's own cell, and the screening part from two runs of the supercell with the same settings, with the hole and without. There the hole's atom is a species of its own, and the others may have softer PAW files.", "The reference was calculated at its measured structure."], "structure": {"cell": {"a": 8.515}, "sites": [["Ti", "4a", 0, 0, 0], ["Ti", "24d", 0, 0.25, 0.25], ["Nb", "4b", 0.5, 0.5, 0.5], ["N", "8c", 0.25, 0.25, 0.25], ["N", "24e", 0.2461, 0, 0]], "relaxed_in": "r²SCAN", "starting_structure": "an ordered model of a disordered alloy, made by putting other elements into a structure from the Materials Project or the Crystallography Open Database and relaxing it with the learned potential PET-OMat"}, "values": {"binding_energy_from_the_fermi_level_eV": 454.8, "binding_energy_shift_eV": 1.0, "initial_state_part_eV": 1.1, "screening_part_eV": -0.1, "binding_energy_from_the_fermi_level_by_site_eV": {"Ti1": 454.97, "Ti2": 454.77}, "binding_energy_shift_by_site_eV": {"Ti1": 1.17, "Ti2": 0.97}, "initial_state_part_by_site_eV": {"Ti1": 1.19, "Ti2": 1.09}, "screening_part_by_site_eV": {"Ti1": -0.02, "Ti2": -0.11}, "counted_from": "the Fermi level", "reference_counted_from": "the Fermi level"}, "ground_state": {"method": "r²SCAN", "program": "our DFT code", "energy_above_hull_meV_per_atom": 27, "magnetic_order": "none"}, "run_times": {"this_property": ["VASP, r²SCAN ground state with its core levels, 2 runs: 37 s (2 atoms, 6,776 k-points) and 2.5 min (16 atoms, 8×8×8 k-mesh) on 16 vCPUs (AMD EPYC).", "VASP, r²SCAN ΔSCF core-level binding energy from a ground state and a core-hole run, 3 runs: from 8.3 min (36 atoms, 4×4×4 k-mesh) to 18 min (64 atoms, 54 k-points) on 16 vCPUs (AMD EPYC), summing to 39 min.", "Together these used 11 vCPU-hours.", "Its runs, timed or not, include those on its reference."]}}